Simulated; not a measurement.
{"formula": "KPuSe2", "space_group": "R-3m", "property": "refractive index and optical absorption", "method": {"name": "r²SCAN+rVV10 by independent particles, moved to HSE06's gap, without excitons, local fields, phonons or spin–orbit coupling", "program": "dft", "known_error": "We have no test on magnets, and in our tests on 54 other crystals with direct gaps over 1.2 eV, it missed the refractive index measured below the gap by 3% on average."}, "notes": ["Spin–orbit coupling, which is left out, splits a partly filled f shell, and may change the gap and this spectrum markedly.", "The onsets share the error of HSE06's gap. We have no test on such magnets, and in our tests on four magnetic dioxides of actinides HSE06 missed the measured gap by 0.3 eV on average.", "Coordinates of k are in the reciprocal axes of the conventional cell.", "The remaining notes are on the crystal's structure and ground state.", "A partly filled 5f shell has several states in r²SCAN, and a calculation can end in one that is up to 0.1 eV per atom above the lowest, with another gap and another ranking of the magnetic orders.", "r²SCAN puts the filled 5f levels of plutonium too high and the empty ones too low, so the real gap may be much wider than r²SCAN's.", "r²SCAN+rVV10 can choose the wrong magnetic order, or give one to a crystal that really has none."], "caution": "Some of these results are doubtful; see the notes after them.", "values": {"refractive_index_at_long_wavelengths": 2.27, "electronic_permittivity": 5.17, "refractive_index_at_589_nm": 2.47, "refractive_index_at_589_nm_by_polarisation": {"across c": 2.6, "along c": 2.19}, "birefringence_at_long_wavelengths": 0.266, "birefringence_at_589_nm": 0.446, "abbe_number": null, "onset_of_direct_absorption_at_1_per_μm_eV": 2.39, "onset_above_band_gap_eV": 0.77, "onset_of_direct_absorption_at_10_per_μm_eV": 2.61, "direct_absorption_at_589_nm_per_μm": 0, "efficiency_of_an_ideal_solar_cell_0.5_μm_thick_by_direct_absorption_percent": 9.0}, "structure": {"cell": {"a": 4.303, "c": 22.486}, "sites": [["K", "3a", 0, 0, 0], ["Pu", "3b", 0, 0, 0.5], ["Se", "6c", 0, 0, 0.2367]], "relaxed_in": "r²SCAN+rVV10", "starting_structure": "a calculated one from the Alexandria database"}, "ground_state": {"method": "r²SCAN+rVV10", "program": "dft", "energy_above_hull_meV_per_atom": 0, "magnetic_order": "ferromagnetic", "kind_of_order_is_decided_in_this_method": false}, "notes_on_the_results": {"notes": ["Every transition is moved up by 1.59 eV, which makes the least direct gap 2.38 eV, as in HSE06. The band gap in HSE06 is 1.62 eV, and without phonons nothing is absorbed between the two.", "The transition across r²SCAN+rVV10's least direct gap, at the zone-boundary point k = (0.5, 0, 0.5), is forbidden or nearly so: its Kane energy 2|p|²/m is under 0.01 eV. The first transition at that point whose mean Kane energy is 1 eV or more lies 2.99 eV higher.", "Some polarisation reaches 1 per μm at 2.38 eV, and at 2.60 eV all of them do, a spread of 0.21 eV. By axis, it is first reached at 2.39 eV across c and 2.50 eV along c.", "Up to 9 eV, the mean ε₂, smoothed by 0.1 eV, has peaks of 2.0 at 2.7 eV, 3.4 at 3.9 eV and 5.9 at 6.4 eV.", "The mean index rises by 0.3398 from 656 to 486 nm, for an Abbe number of 4.3, which doesn't count, since the crystal absorbs at or near those wavelengths.", "Sunlight (AM1.5G) offers 24.8 mA/cm² above the band gap of 1.62 eV, of which a film 500 nm thick on a mirror, with no reflection at its front, absorbs 7.6 by direct transitions. With only the radiative loss of a perfect absorber with that gap, a film's efficiency would be 9.0%. With so indirect a gap a real film also absorbs with a phonon's help, as silicon does, and could be far more efficient. That is as uncertain as the absorption near the edge.", "The shift exceeds the gap that it corrects, so the strength of the absorption near the edge is uncertain. Where that absorption is strong, the index is uncertain too, even at long wavelengths. In a magnet one shift for all transitions is crude, and those within an ion's own shell, which colour many such crystals, are missing. Its magnetic order, with its orbitals, has less symmetry than the given structure, and so adds to any difference between polarisations. Domains, or warmth, would average that part out. With Pu, spin–orbit coupling could lower the edge by anything from almost nothing to about 1.2 eV, and no value from this spectrum is corrected for that. If p, d or f levels of Pu form a band edge, spin–orbit coupling mixes them, which can brighten a weak or forbidden transition, though not one that parity forbids, and can shrink the spread between polarisations. r²SCAN+rVV10 misplaces the f levels of Pu, so the transitions from or to them are unreliable.", "The order of its spins splits polarisations that the given structure makes alike, so the spread of the onsets is unsure, and the birefringence may owe something to that order.", "The remaining notes are on the crystal's structure and ground state.", "The ground state's moments on plutonium are the spins alone, without the orbital moments that spin–orbit coupling brings. The real moments on plutonium, and their order, may be quite different, or they may vanish.", "The magnetic order is undecided, since the lowest states are too close to rank with confidence.", "A distortion to a lower symmetry strains the crystal by up to 0.8%, which is averaged out in the structure that is given."]}, "run_times": {"this_property": ["HSE06 single point with band energies, 2 runs (4 atoms, 64 k-points, bands at 6 k-points, spin-polarised): 2.4 to 13 min each on 16 vCPUs (Intel Xeon).", "PBEsol+U single point, 2 runs (4 atoms, 24 k-points, spin-polarised): 9 to 17 s each on 4 vCPUs (Intel Xeon).", "PBEsol+U search for the lowest filling of the orbitals (4 atoms, 24 k-points, spin-polarised, light settings): 55 s on 4 vCPUs (Intel Xeon).", "r²SCAN+rVV10 single point with independent-particle optics, 2 runs (4 atoms, 324 k-points, spin-polarised): 1.8 min (1 k-point for the optics, 20 empty bands) and 13 min (34 empty bands, k·p interpolation between the k-points) on 4 vCPUs (Intel Xeon).", "Together these used 5.1 vCPU-hours."]}}